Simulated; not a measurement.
{"material": "amorphous SiO₂/largely crystalline HfO₂ with an oxide layer of 75% Ca and 25% P", "family": "dipole layers between amorphous silica and largely crystalline hafnia", "design": {"dopant": "P", "codopant": "Ca", "share": 75}, "added_cations_1e14_per_cm2": {"Ca": 5.44, "P": 1.81}, "method": "Learned potentials made this structure. NEP89 quenched the two films, and PET-MAD relaxed them, and then, with every mass set to 25 u, melted the middle of the stack at 5000 K, held it at 3200 K for 4.5 ps, cooled it to 1400 K in 9 ps and then to 100 K, and relaxed it. r²SCAN at 500 eV (PAW, Γ point, dipole correction) then relaxed it for up to 12 steps, towards 0.12 eV/Å. Atoms tagged 0 stayed where the potentials put them, and those tagged 2 moved as one body. The undoped stacks' and crystalline oxides' values were calculated beforehand in the DFT code, with the same PAW files. A threshold shift is the vacuum step of a blank, which is the same stack with a layer of HfO₂, less this stack's. In trials with P alone, no chain of bonds joined the silica to the hafnia in 3 of 16 cells. The shift of such a cell is that of two separate faces with the oxide between them, and not of a bonded gate stack.", "check_against_measurements": "This method missed its check: for six elements, differences between mean shifts were 0.32 V off, where 0.25 was allowed and predicting no change gives 0.44. That supports a large change's direction, and not its size. The other quantities are unchecked. No measured shift was compared for Ca. No measured shift was compared for P.", "limits": "There is no silicon channel, gate metal or fixed charge, and the layer was put at the interface by hand. The potentials have no explicit long-range electrostatics. PET-MAD's energies favour large dipoles more than r²SCAN's do, so it probably exaggerates differences between layers. The slab's free faces can set its gap. The melt's height is fixed by an assumed volume for each oxide, which the added thickness mostly repeats.", "note": "This is one small glass. Its step scatters from glass to glass by 0.6 to 1.2 V, depending on the layer, so only the mean of many is a prediction. A state's shares are as the DFT code divides it among the atoms, and another division would give other shares.", "zero_of_the_shifts": "The blank only adds HfO₂ to HfO₂, which should shift nothing, yet its vacuum step lies 0.26 ± 0.05 V from that of the stack with no layer, for an unknown cause. So the zero of these shifts is unsure by about that much, and those from the blank were mostly more negative than the measured ones.", "threshold_shift_of_all_cells_V": {"mean": -0.69, "standard_error": 0.088, "cells": 128, "mean_from_the_stack_with_no_layer": -0.425}, "r2SCAN": {"vacuum_step_hafnia_less_silica_eV": -1.354, "slab_gap_eV": 3.947, "highest_filled_state_shares": {"Si": 0.01, "O": 0.94, "Hf": 0.02, "Ca": 0.03, "P": 0.0}, "lowest_empty_state_shares": {"Si": 0.0, "O": 0.39, "Hf": 0.61, "Ca": 0.0, "P": 0.0}, "threshold_shift_V": -0.155, "largest_force_left_eV_per_angstrom": 0.075, "dopants": {"Ca": {"effective_coordination_number": 4.61, "oxygen_bond_angstrom": 2.316, "share_of_its_oxygens_on_Si": 0.54, "share_of_its_oxygens_on_Hf": 0.42}, "P": {"effective_coordination_number": 3.94, "oxygen_bond_angstrom": 1.535, "share_of_its_oxygens_on_Si": 0.25, "share_of_its_oxygens_on_Hf": 0.38}}, "Si_O_Si_bridges": 42, "oxygens_on_one_Si": 12, "O_O_bonds": 0}, "structure_from_the_learned_potentials": {"cell_angstrom": [10.5, 10.5, 29.0], "elements": "Si O O O O O O Si O Si O O Si O Si Si O O O O O O O Si O Si Si Si O Si O O Si O Si O O O Si Si O O O O O O Si Si O O O O O O Si Si O O O O O Si Si O O O O Si O Si O Si O Hf Hf O Hf Hf Hf O O Hf Hf O O Hf Hf O Hf O O O O O O O Hf O Hf Hf O O O Hf O O O O O O Hf O O Hf O O O Hf O O O Hf O O O Hf O Hf O O O O O O O Hf Hf O Hf Hf O O O O O O O O O O Ca Ca P Ca O O O Ca O Ca O Ca P", "tags": "0001010101010001011001101010100111000001011010011110001100101100101111101222212122212212112121222111122122112211111112222221122111212121122121111111111111111111111", "positions_angstrom": [[4.192, 7.309, 6.35], [10.113, 2.678, 7.026], [5.676, 0.878, 5.228], [3.832, 6.711, 13.163], [7.445, 2.252, 6.734], [4.042, 8.838, 11.891], [2.158, 2.069, 6.505], [5.299, 9.658, 11.182], [2.629, 6.923, 6.123], [1.333, 5.112, 15.353], [1.363, 6.406, 8.451], [2.249, 6.901, 11.022], [7.486, 5.762, 8.685], [6.693, 7.176, 8.571], [5.198, 10.013, 6.047], [9.09, 0.224, 9.591], [8.448, 8.192, 6.484], [7.904, 5.471, 10.228], [8.517, 6.752, 12.474], [10.499, 6.681, 6.083], [5.989, 3.708, 5.36], [6.115, 2.832, 10.924], [1.793, 8.963, 9.663], [3.377, 1.341, 7.3], [0.121, 0.128, 9.037], [1.363, 6.176, 6.823], [7.98, 0.105, 12.543], [5.959, 2.256, 6.11], [6.612, 9.726, 12.142], [1.162, 3.162, 7.186], [6.44, 9.789, 7.068], [4.258, 7.967, 15.996], [1.264, 7.355, 9.818], [0.11, 2.746, 13.392], [8.837, 1.728, 7.331], [5.156, 6.067, 5.991], [8.263, 9.516, 8.887], [6.666, 4.734, 7.73], [5.213, 7.354, 9.188], [7.344, 4.225, 15.427], [4.788, 8.552, 5.444], [4.391, 2.157, 12.7], [4.699, 6.517, 10.472], [4.737, 2.256, 7.21], [8.823, 0.312, 11.149], [1.644, 3.34, 8.742], [6.424, 5.077, 6.136], [10.02, 2.844, 14.926], [7.453, 1.465, 13.22], [0.835, 5.194, 13.733], [0.611, 3.659, 15.89], [8.926, 6.031, 8.001], [8.643, 1.626, 8.938], [3.774, 10.405, 6.716], [0.535, 4.094, 12.555], [9.138, 6.114, 11.185], [4.245, 7.67, 7.948], [7.83, 5.786, 5.636], [5.465, 8.863, 9.812], [1.404, 4.589, 6.5], [1.583, 1.264, 10.769], [1.634, 0.113, 9.579], [8.938, 6.659, 6.49], [8.978, 0.225, 6.718], [2.873, 5.15, 15.5], [2.813, 1.052, 8.798], [10.25, 7.044, 10.391], [2.11, 2.762, 10.243], [1.627, 3.774, 11.427], [3.726, 7.18, 11.667], [9.752, 4.632, 11.688], [8.029, 9.513, 7.276], [8.397, 8.506, 15.643], [9.474, 1.384, 23.345], [4.227, 9.217, 22.244], [0.728, 7.778, 23.768], [5.975, 1.382, 23.346], [0.944, 2.801, 18.129], [9.474, 6.633, 23.344], [5.702, 1.945, 19.136], [2.476, 8.1, 21.952], [7.724, 9.22, 22.247], [2.476, 6.63, 23.341], [2.719, 2.064, 19.285], [0.722, 5.337, 23.711], [0.726, 3.966, 22.242], [9.457, 5.179, 19.628], [7.72, 5.34, 23.718], [2.343, 0.093, 19.533], [2.128, 9.293, 17.987], [7.726, 2.532, 23.771], [0.37, 6.482, 19.052], [5.976, 2.852, 21.956], [1.86, 1.498, 16.727], [7.727, 7.781, 23.772], [4.225, 7.778, 23.77], [7.724, 3.97, 22.245], [0.774, 9.378, 20.213], [9.679, 9.892, 15.356], [6.148, 10.488, 19.51], [7.22, 2.921, 16.4], [2.476, 2.85, 21.95], [4.223, 2.529, 23.77], [4.145, 8.521, 17.837], [7.721, 0.09, 23.72], [9.464, 0.13, 21.76], [9.676, 1.455, 15.625], [6.03, 9.468, 17.879], [0.728, 2.528, 23.769], [2.471, 0.126, 21.759], [2.264, 5.545, 19.558], [5.306, 7.12, 18.783], [9.475, 3.648, 18.226], [4.223, 3.17, 18.459], [9.751, 9.007, 17.901], [7.682, 4.02, 20.135], [2.416, 4.235, 18.058], [0.726, 9.216, 22.243], [9.474, 8.104, 21.956], [5.971, 0.129, 21.76], [0.722, 0.087, 23.713], [4.225, 3.967, 22.243], [2.472, 5.376, 21.758], [4.158, 4.552, 20.056], [7.951, 6.393, 19.178], [5.976, 6.63, 23.344], [5.97, 5.379, 21.758], [6.119, 5.629, 19.646], [0.381, 1.135, 19.071], [4.197, 9.649, 20.009], [4.226, 0.087, 23.715], [7.33, 5.746, 15.95], [5.976, 8.103, 21.956], [8.041, 0.996, 18.842], [9.463, 5.38, 21.759], [7.505, 2.853, 18.382], [9.516, 10.185, 19.516], [9.475, 2.854, 21.956], [2.476, 1.38, 23.343], [0.88, 7.825, 17.459], [4.225, 5.336, 23.714], [4.18, 2.442, 16.489], [5.922, 4.324, 18.152], [0.769, 4.102, 20.086], [3.878, 0.328, 17.684], [2.716, 6.977, 18.292], [6.242, 4.067, 14.249], [7.724, 9.332, 20.16], [8.816, 3.967, 14.675], [0.871, 8.878, 15.517], [7.604, 3.556, 12.332], [9.079, 6.658, 14.587], [3.325, 1.118, 16.472], [3.008, 8.778, 14.395], [3.738, 2.872, 10.349], [0.465, 6.277, 16.105], [4.825, 0.662, 10.759], [5.565, 1.872, 14.544], [3.599, 0.415, 15.154], [7.448, 7.782, 17.469], [9.101, 9.907, 13.484], [4.803, 5.899, 14.975], [4.815, 2.173, 11.259]]}, "structure_after_r2SCAN": {"cell_angstrom": [10.5, 10.5, 29.0], "elements": "Si O O O O O O Si O Si O O Si O Si Si O O O O O O O Si O Si Si Si O Si O O Si O Si O O O Si Si O O O O O O Si Si O O O O O O Si Si O O O O O Si Si O O O O Si O Si O Si O Hf Hf O Hf Hf Hf O O Hf Hf O O Hf Hf O Hf O O O O O O O Hf O Hf Hf O O O Hf O O O O O O Hf O O Hf O O O Hf O O O Hf O O O Hf O Hf O O O O O O O Hf Hf O Hf Hf O O O O O O O O O O Ca Ca P Ca O O O Ca O Ca O Ca P", "tags": "0001010101010001011001101010100111000001011010011110001100101100101111101222212122212212112121222111122122112211111112222221122111212121122121111111111111111111111", "positions_angstrom": [[4.192, 7.309, 6.35], [10.113, 2.678, 7.026], [5.676, 0.878, 5.228], [3.801, 6.576, 13.097], [7.445, 2.252, 6.734], [4.055, 8.75, 11.888], [2.158, 2.069, 6.505], [5.284, 9.619, 11.188], [2.629, 6.923, 6.123], [1.45, 4.826, 15.233], [1.363, 6.406, 8.451], [2.245, 6.877, 10.994], [7.486, 5.762, 8.685], [6.693, 7.176, 8.571], [5.198, 10.013, 6.047], [9.101, 0.221, 9.583], [8.448, 8.192, 6.484], [7.91, 5.423, 10.21], [8.558, 6.573, 12.484], [10.499, 6.681, 6.083], [5.989, 3.708, 5.36], [6.18, 2.711, 10.776], [1.769, 8.95, 9.667], [3.377, 1.341, 7.3], [0.13, 0.147, 9.017], [1.363, 6.176, 6.823], [7.991, 0.036, 12.516], [5.959, 2.256, 6.11], [6.612, 9.674, 12.116], [1.162, 3.162, 7.186], [6.44, 9.789, 7.068], [4.198, 7.722, 15.829], [1.249, 7.34, 9.812], [0.132, 2.569, 13.238], [8.837, 1.728, 7.331], [5.156, 6.067, 5.991], [8.263, 9.516, 8.887], [6.666, 4.734, 7.73], [5.213, 7.354, 9.188], [7.394, 4.02, 15.303], [4.788, 8.552, 5.444], [4.424, 2.288, 12.602], [4.709, 6.472, 10.438], [4.737, 2.256, 7.21], [8.863, 0.263, 11.144], [1.644, 3.34, 8.742], [6.424, 5.077, 6.136], [10.045, 2.611, 14.776], [7.467, 1.415, 13.145], [0.868, 5.017, 13.658], [0.661, 3.4, 15.735], [8.926, 6.031, 8.001], [8.643, 1.626, 8.938], [3.774, 10.405, 6.716], [0.566, 3.948, 12.458], [9.171, 6.017, 11.159], [4.245, 7.67, 7.948], [7.83, 5.786, 5.636], [5.448, 8.858, 9.801], [1.404, 4.589, 6.5], [1.625, 1.228, 10.775], [1.635, 0.097, 9.578], [8.938, 6.659, 6.49], [8.978, 0.225, 6.718], [2.996, 4.743, 15.314], [2.813, 1.052, 8.798], [10.245, 7.01, 10.39], [2.168, 2.709, 10.194], [1.722, 3.72, 11.385], [3.727, 7.102, 11.625], [9.811, 4.516, 11.571], [8.029, 9.513, 7.276], [8.374, 8.218, 15.491], [9.435, 1.086, 23.135], [4.187, 8.919, 22.034], [0.688, 7.48, 23.559], [5.936, 1.084, 23.136], [0.914, 2.514, 17.909], [9.435, 6.335, 23.134], [5.671, 1.67, 18.923], [2.437, 7.802, 21.742], [7.685, 8.922, 22.038], [2.436, 6.332, 23.131], [2.697, 1.78, 19.076], [0.682, 5.039, 23.501], [0.686, 3.668, 22.033], [9.421, 4.878, 19.424], [7.681, 5.042, 23.508], [2.307, -0.179, 19.339], [2.121, 9.043, 17.788], [7.687, 2.234, 23.561], [0.33, 6.195, 18.877], [5.936, 2.554, 21.746], [1.859, 1.204, 16.532], [7.687, 7.483, 23.562], [4.185, 7.48, 23.56], [7.684, 3.672, 22.036], [0.736, 9.074, 19.992], [9.646, 9.632, 15.348], [6.125, 10.221, 19.316], [7.19, 2.664, 16.193], [2.436, 2.552, 21.741], [4.184, 2.231, 23.56], [4.135, 8.256, 17.664], [7.681, -0.208, 23.51], [9.424, -0.168, 21.55], [9.706, 1.245, 15.52], [6.019, 9.189, 17.703], [0.688, 2.23, 23.559], [2.431, -0.172, 21.549], [2.223, 5.247, 19.375], [5.305, 6.817, 18.54], [9.441, 3.36, 18.017], [4.194, 2.903, 18.261], [9.731, 8.81, 17.671], [7.648, 3.714, 19.925], [2.375, 3.964, 17.863], [0.686, 8.918, 22.033], [9.434, 7.806, 21.746], [5.931, -0.169, 21.55], [0.682, -0.211, 23.503], [4.186, 3.669, 22.033], [2.432, 5.078, 21.548], [4.123, 4.267, 19.859], [7.923, 6.11, 19.042], [5.936, 6.332, 23.135], [5.93, 5.081, 21.548], [6.089, 5.342, 19.44], [0.359, 0.856, 18.88], [4.167, 9.365, 19.805], [4.186, -0.211, 23.506], [7.447, 5.493, 15.928], [5.937, 7.805, 21.746], [8.006, 0.718, 18.645], [9.423, 5.082, 21.549], [7.472, 2.569, 18.171], [9.482, 9.928, 19.328], [9.435, 2.556, 21.746], [2.436, 1.082, 23.133], [0.879, 7.564, 17.35], [4.185, 5.038, 23.504], [4.162, 2.177, 16.308], [5.888, 4.046, 17.944], [0.728, 3.804, 19.888], [3.889, 0.036, 17.452], [2.695, 6.732, 18.191], [6.304, 3.972, 14.112], [7.696, 9.05, 19.954], [8.866, 3.761, 14.562], [0.808, 8.58, 15.362], [7.631, 3.481, 12.209], [9.216, 6.402, 14.546], [3.325, 0.845, 16.266], [2.938, 8.568, 14.254], [3.798, 2.846, 10.23], [0.642, 5.994, 16.032], [4.764, 0.613, 10.805], [5.557, 1.775, 14.406], [3.597, 0.19, 14.927], [7.439, 7.505, 17.324], [9.053, 9.805, 13.474], [4.84, 5.715, 14.829], [4.848, 2.16, 11.172]]}, "run_times": ["melt and quench of 2 cells with the learned potential PET-MAD, 64 runs (163 atoms): 2,156 to 5,299 s each on 4 vCPUs (AMD EPYC, Intel Xeon).", "r²SCAN relaxation, 128 runs (163 atoms): 114 to 1,486 s each on 16 vCPUs (AMD EPYC, Intel Xeon).", "HSE06 single point, 4 runs (163 atoms): 415 to 686 s each on 16 vCPUs (AMD EPYC, Intel Xeon)."]}